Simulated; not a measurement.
{"formula": "Ba2TiS4", "space_group": "P2_1/c", "property": "Bader charges", "method": {"name": "r²SCAN+rVV10, with Bader's analysis of the density", "program": "our DFT code", "known_error": "In our tests on over 100 crystals, our DFT code's and VASP's mean charges of an element differed by 0.01 e in the median, and by about 0.3 e at most, in perchlorates, where our DFT code's match a calculation with all the electrons."}, "notes": ["Sites are numbered by element in the order of the structure's list, and are given only where an element's atoms differ by 0.05 e or more.", "A Bader charge is not an oxidation state: in a salt it's usually smaller, and in an alloy it also counts how the atoms share the space.", "Our own script averages the atoms' charges, and gives any maximum of the density on a bond between two like atoms of a non-metal or metalloid to those atoms.", "The remaining notes are on the crystal's structure and ground state.", "The gap in r²SCAN+rVV10 is typically 20 to 30% too narrow, by our tests."], "structure": {"cell": {"a": 8.435, "b": 8.291, "c": 11.982, "beta": 113.19}, "sites": [["Ba", "4e", 0.0426, 0.2106, 0.3517], ["Ba", "4e", 0.4212, 0.1273, 0.1645], ["Ti", "4e", 0.2949, 0.692, 0.9898], ["S", "4e", 0.0934, 0.6152, 0.4375], ["S", "4e", 0.2413, 0.0037, 0.604], ["S", "4e", 0.2769, 0.5969, 0.8104], ["S", "4e", 0.4433, 0.1946, 0.9077]], "relaxed_in": "r²SCAN+rVV10", "starting_structure": "a calculated one from the Open Quantum Materials Database"}, "values": {"mean_charges_e": {"Ba": 1.5, "Ti": 1.78, "S": -1.2}, "charges_of_unlike_sites_e": {"S1": -1.16, "S2": -1.23, "S3": -1.2, "S4": -1.21}, "mean_basin_volumes_Å3": {"Ba": 27.0, "Ti": 10.0, "S": 32.2}}, "ground_state": {"method": "r²SCAN+rVV10", "program": "our DFT code", "energy_above_hull_meV_per_atom": 13, "magnetic_order": "none"}, "notes_on_the_results": {"notes": ["The remaining notes are on the crystal's structure and ground state.", "The crystal lies 13 meV per atom above another structure of this formula, a measured one (COD 1530516) in space group Pnma."]}, "run_times": {"this_property": ["Our DFT code, r²SCAN+rVV10 single point with Bader charges (28 atoms, 60 k-points): 24 s on 16 vCPUs (AMD EPYC)."]}}